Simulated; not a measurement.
{"formula": "Cu3CoCl2F6", "space_group": "C2/m", "property": "relaxed structure and formation energy", "method": {"name": "r²SCAN+U (U = 3 eV on Cu and 2.3 eV on Co)", "program": "dft", "known_error": "On oxides, oxysalts and halides of mono- and divalent Cu in our tests, each left out of the fit of its elements' energies, it missed measured formation enthalpies by 0.02 eV per atom on average. Its competing phases and elements may have used any of our builds. Put on one zero, their energies agreed within 0.13 meV per atom in nine of ten, but about one magnetic run in fifty ended in another state."}, "notes": ["A learned potential took the relaxation's first steps, and DFT finished it. No distortion of lower symmetry was looked for, except any that an order of spins or orbitals brings, so the crystal may be unstable against one.", "The hull is built from a list of measured and predicted phases of these elements, in the same method. Most of those were relaxed by a learned potential and then loosely by DFT, which in a few left the potential's cell as it was.", "The energies of the metals with a U, and of O₂, F₂ and Cl₂, each have a shift that is fitted to measured formation enthalpies.", "In our tests on fluorides of Cr and Co, the method favoured the metal's higher valence by about 0.2 eV per metal atom, which bears on the energy above the hull.", "A label such as Cu1 counts that element's sites, in the structure's order.", "The formation energy is relative to Cu's fitted energy, Co's fitted energy, Cl₂'s fitted energy and F₂'s fitted energy.", "Our list of phases has no other structure of this formula, so none was compared.", "In our tests on five chlorides and bromides, the gap in r²SCAN with a U was up to 1.5 eV too narrow. We have tested no fluoride, whose gap may be several eV too narrow.", "r²SCAN+U can choose the wrong magnetic order, or give one to a crystal that really has none.", "Where Cu is beyond divalent, the gap and the moments can be false: r²SCAN with a U gave both to LaCuO₃, whose films are paramagnetic metals (Wang et al., arXiv:2504.07369, 2025)."], "caution": "Some of these results are doubtful; see the notes after them.", "structure": {"cell": {"a": 11.944, "b": 5.806, "c": 4.866, "beta": 97.05}, "sites": [["Cu", "2a", 0, 0, 0], ["Cu", "4f", 0.25, 0.25, 0.5], ["Co", "2d", 0, 0.5, 0.5], ["Cl", "4i", 0.1979, 0, 0.8089], ["F", "4i", 0.3298, 0, 0.3506], ["F", "8j", 0.0559, 0.2403, 0.2612]], "relaxed_in": "r²SCAN+U (U = 3 eV on Cu and 2.3 eV on Co)", "before_relaxation": {"source": "a calculated one from the Alexandria database", "space_group": "C2/m", "cell": {"a": 12.285, "b": 5.824, "c": 4.88, "beta": 93.88}, "sites": [["Cu", "2a", 0, 0, 0], ["Cu", "4f", 0.25, 0.25, 0.5], ["Co", "2d", 0, 0.5, 0.5], ["Cl", "4i", 0.1954, 0, 0.8082], ["F", "4i", 0.3357, 0, 0.3463], ["F", "8j", 0.0532, 0.2427, 0.2577]]}}, "values": {"formation_energy_eV_per_atom": -1.636, "energy_above_hull_meV_per_atom": 82, "band_gap_eV": 1.25, "gap_is_direct": false, "least_direct_gap_eV": 1.7, "density_g_per_cm3": 4.31, "volume_Å3_per_atom": 13.95, "magnetic_order": "ferrimagnetic", "kind_of_order_is_decided_in_this_method": true, "net_moment_μB_per_formula_unit": 0.0, "dimensions_of_bonding": 3, "is_polar": false, "nearest_neighbours_Å": {"Cu–F": 1.93, "Co–F": 2.06, "Cu–Cl": 2.23}, "neighbours": {"Cu1": "4 F at 1.95 Å and 2 Cl at 2.64 Å [CuF₄Cl₂ octahedron]", "Cu2": "4 F (2 at 1.93 and 2 at 2.46 Å, the nearest two 180° apart) and 2 Cl at 2.23 Å", "Co": "6 F (4 at 2.06 and 2 at 2.07 Å) [CoF₆ octahedron, angles 80 to 100°]", "Cl": "3 Cu (2 at 2.23 and 1 at 2.64 Å, the nearest two 81° apart)", "F1": "2 Cu at 1.93 Å and 1 Co at 2.07 Å", "F2": "2 Cu at 1.95 and 2.46 Å and 1 Co at 2.06 Å"}, "shortest_distances_of_other_pairs_Å": {"Cu–Cu": 2.9, "Cu–Co": 3.32}, "lowest_mixture_of_other_formulas": [{"formula": "CuF2", "space_group": "P2_1/c", "share_of_atoms": 0.5, "formation_energy_eV_per_atom": -1.878, "structure_is_from": "the Materials Project"}, {"formula": "CuCl2", "space_group": "C2/m", "share_of_atoms": 0.25, "formation_energy_eV_per_atom": -0.75, "structure_is_from": "the Materials Project"}, {"formula": "CoF2", "space_group": "P4_2/mnm", "share_of_atoms": 0.25, "formation_energy_eV_per_atom": -2.363, "structure_is_from": "the Materials Project"}], "energy_above_that_mixture_meV_per_atom": 82}, "notes_on_the_results": {"notes": ["Through its 2 Cl and 4 F, Cu1 shares corners with 8 Cu (Cu–F/Cl–Cu 123 to 125°) and 4 Co. Through its 2 Cl and 4 F, Cu2 shares edges with 2 Cu and 2 Co, and corners with 4 Cu (Cu–F/Cl–Cu 123 to 125°). Through its 6 F, Co shares edges with 4 Cu, and corners with 4 Cu.", "Occupations of the d shells' natural orbitals, out of 1 for each spin, with U = 2.3 eV on Co and 3 eV on Cu: Cu1, majority 1.00 × 2, 0.99 × 3 and minority 1.00 × 2, 0.99, 0.98, 0.23; Cu2, majority 1.00 × 3, 0.99 × 2 and minority 1.00 × 3, 0.99, 0.32; Co, majority 1.00 × 3, 0.99 × 2 and minority 1.00 × 2, 0.09, 0.07, 0.03.", "The electrons with a U may settle in several states, and this is the lowest that a search found in this cell.", "The band gap runs from the top of the valence bands at the zone-boundary point k = (0.5, 0.5, −0.5) in the spin of the positive moments to the bottom of the conduction bands at the zone-boundary point k = (0.5, 0.5, −0.5) in the other. The least direct gap within one spin lies at the zone-boundary point k = (0.5, 0.5, −0.5). Here k is in the reciprocal axes of the conventional cell."]}, "run_times": {"relaxation_and_ground_state": ["The learned potential PET-OMat, first guess at the structure, which DFT may not use (12 atoms): 9 s on 4 vCPUs (AMD EPYC).", "r²SCAN+U single point, 15 runs: from 7 s (12 atoms, 48 k-points, light settings) to 39 s (24 atoms, 24 k-points, spin-polarised, light settings) on 4 vCPUs, summing to 4.8 min.", "r²SCAN+U single point, 7 runs (spin-polarised): from 14 s (12 atoms, 256 k-points) to 90 s (24 atoms, 128 k-points) on 16 vCPUs (Intel Xeon), summing to 3.6 min.", "r²SCAN+U search for the lowest filling of the orbitals, 2 runs (12 atoms, 18 k-points, spin-polarised, light settings): 11 to 81 s each on 4 vCPUs (Intel Xeon).", "r²SCAN+U relaxation, 3 runs (spin-polarised): from 11 s (12 atoms, 60 k-points, 5 steps) to 37 s (24 atoms, 36 k-points, 5 steps) on 16 vCPUs (Intel Xeon), summing to 79 s.", "r²SCAN+U single point with band energies, 3 runs (12 atoms, 256 k-points, spin-polarised): from 22 s (bands at 34 k-points) to 25 s (bands at 59 k-points) on 16 vCPUs (Intel Xeon), summing to 72 s.", "Together these used 2.1 vCPU-hours."]}}